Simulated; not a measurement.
{"formula": "AgMg2F5", "space_group": "Cmcm", "property": "Seebeck coefficient against doping and temperature", "of": {"carriers": "holes"}, "method": {"name": "Boltzmann equation at a constant relaxation time, on HSE06's bands with spin–orbit coupling, as our own script fitted them to its levels and r²SCAN's", "program": "The DFT code and BoltzTraP2 26.3.1", "known_error": "In our only tests with gaps over 1 eV in r²SCAN, on three oxides and TiCoSb, whose gaps reach 2.2 eV, it fell short of all 14 measured coefficients, typically by a third. Our checks add no k-points between the lines that a note describes, so a value can occasionally be off by several times what they show, above all where many bands cross near an edge, as in a supercell."}, "notes": ["Each mass is that of one parabolic band with as many holes and the same conductivity or Seebeck coefficient.", "While one sign of carrier conducts, the coefficient depends on how the relaxation time changes with energy, and not on its length. The second set of values has scattering in proportion to the density of states, which in doped crystals missed measurements by more, nearly always falling short, and sometimes had the wrong sign.", "Doping only moves the Fermi level in the static crystal's bands, which is crude at 10²¹ per cm³. Phonon drag and polarons are left out, and whether the crystal can be so doped or so heated isn't calculated.", "The remaining notes are on the crystal's structure and ground state.", "r²SCAN puts Cu's and Ag's filled d levels too high, so such a compound's gap is typically 1 to 2 eV too narrow, and can close."], "caution": "Some of these results are doubtful; see the notes after them.", "structure": {"cell": {"a": 3.897, "b": 10.141, "c": 10.009}, "sites": [["Ag", "4c", 0, 0.0675, 0.25], ["Mg", "8f", 0, 0.357, 0.0604], ["F", "4c", 0, 0.308, 0.25], ["F", "8f", 0, 0.1759, 0.5348], ["F", "8f", 0, 0.4547, 0.6134]], "relaxed_in": "r²SCAN", "starting_structure": "a calculated one from the Alexandria database"}, "values": {"net_doping_per_cm3": [1e+18, 1e+19, 1e+20, 1e+21], "seebeck_coefficient_microvolt_per_K": {"300 K": [742, 544, 346, 152], "600 K": [799, 600, 402, 203], "900 K": [823, 625, 426, 226]}, "seebeck_coefficient_with_scattering_by_density_of_states_microvolt_per_K": {"300 K": [732, 533, 335, 144], "600 K": [807, 609, 411, 217], "900 K": [838, 639, 441, 242]}, "seebeck_coefficient_by_axis_microvolt_per_K": {"a": {"300 K": [749, 551, 353, 160], "600 K": [806, 608, 409, 210], "900 K": [828, 629, 431, 230]}, "b": {"300 K": [null, null, null, null], "600 K": [null, null, null, null], "900 K": [null, null, null, null]}, "c": {"300 K": [704, 505, 306, 101], "600 K": [741, 543, 344, 140], "900 K": [768, 569, 370, 169]}}, "conductivity_over_relaxation_time_1e18_per_ohm_m_s": {"300 K": [0.0065, 0.065, 0.65, 6.3], "600 K": [0.006, 0.06, 0.6, 5.8], "900 K": [0.0056, 0.056, 0.56, 5.4]}, "conductivity_over_relaxation_time_by_axis_1e18_per_ohm_m_s": {"a": {"300 K": [0.016, 0.16, 1.6, 16], "600 K": [0.016, 0.16, 1.6, 16], "900 K": [0.015, 0.15, 1.5, 15]}, "b": {"300 K": [null, null, null, null], "600 K": [null, null, null, null], "900 K": [null, null, null, null]}, "c": {"300 K": [0.0032, 0.032, 0.31, 2.5], "600 K": [0.002, 0.02, 0.19, 1.6], "900 K": [0.0014, 0.014, 0.14, 1.2]}}, "fermi_level_below_the_valence_band_top_eV": {"300 K": [-0.17, -0.11, -0.05, 0.03], "600 K": [-0.38, -0.26, -0.14, -0.01], "900 K": [-0.6, -0.42, -0.24, -0.05]}, "conductivity_mass_in_electron_masses": {"300 K": [4.3, 4.3, 4.3, 4.5], "600 K": [4.7, 4.7, 4.7, 4.8], "900 K": [5.0, 5.0, 5.1, 5.2]}, "seebeck_mass_in_electron_masses": {"300 K": [6.9, 6.8, 6.8, 6.2], "600 K": [5.3, 5.3, 5.3, 4.9], "900 K": [4.3, 4.3, 4.3, 4.0]}, "highest_power_factor_over_relaxation_time_1e10_W_per_m_K2_s": {"300 K": 15, "600 K": 24, "900 K": 28}, "doping_at_that_power_factor_per_cm3": {"300 K": 8e+20, "600 K": 1e+21, "900 K": 1e+21}, "seebeck_coefficient_at_that_power_factor_microvolt_per_K": {"300 K": 167, "600 K": 203, "900 K": 226}, "gap_of_these_bands_eV": 4.23}, "ground_state": {"method": "r²SCAN", "program": "dft", "energy_above_hull_meV_per_atom": 51, "magnetic_order": "none"}, "notes_on_the_results": {"notes": ["The bands are r²SCAN's, corrected by a fit to HSE06's own levels at 41 k-points. Near the edges the fit misses a point that is left out of it by about 1 meV, on average.", "The bands have a gap of 4.23 eV, against a gap of 2.73 eV in r²SCAN with spin–orbit coupling.", "Within 0.3 eV of their top, the valence bands have maxima at the zone-boundary point k = (0, 1, 0) (one valley) and at the zone-boundary point k = (0, 0, 0.5) (one valley, 0.05 eV lower). Here k is in the reciprocal axes of the conventional cell. Valleys with a barrier of under 15 meV between them count as one. Where two bands cross, the interpolation can make the crossing look like a valley.", "The sums count the calculated bands' states within 1.2 eV of the band edges, with BoltzTraP2's limit on the Fermi function's argument (fd._FD_XMAX) set to 60. For the second set, our script finds the mean squared velocity at each energy in bins of 0.005 meV, on up to eight randomly shifted k-meshes.", "BoltzTraP2 interpolated the bands from 639 k-points that symmetry leaves distinct, and misses further points near the edges by about 1 meV. The crystal's lattice planes lie up to 10.0 Å apart, so each k-point near a band edge was put on a line of 16 across the zone, at right angles to those planes. As a check, the sums were repeated with lines of half as many, and with a Fourier series that is smoother from one line to the next, each time with other random shifts. That changes the given tables of Seebeck coefficients and conductivities by 5% or less, with a coefficient's size taken as at least 86 μV/K and at most 500. Any that it changes by over 5%, or doesn't give, is null, as is an axis's coefficient wherever its conductivity is. So is any mass or power factor that rests on one, or itself changes by over 10%, or whose best doping isn't settled. The values along an axis are null wherever it conducts under 2% as well as the best, since the fit's errors of a few meV can exceed the bands' own dispersion along it.", "The values without an axis are for grains of all orientations side by side. It can conduct under 5% as well along b as it does at best, so the coefficient there is of little use.", "The highest power factor is sought among the dopings of 10¹⁷ to 10²¹ per cm³ that give the coefficient the carriers' own sign, and leave the Fermi level within 0.5 eV of the gap. At 600 and 900 K it is still rising at one of those limits."]}, "run_times": {"this_property": ["r²SCAN+SOC single point with band energies, 5 runs (16 atoms, 48 k-points): from 9 s (bands at 11 k-points) to 27 s (bands at 57 k-points) on 16 vCPUs (Intel Xeon), summing to 85 s.", "Gaussian-process model of a hybrid's correction to the bands, 3 runs: 1 to 2 s each on 4 vCPUs, summing to 4 s.", "HSE06+SOC single point with band energies, 3 runs (16 atoms, 24 k-points, light settings): from 62 s (bands at 9 k-points) to 2.2 min (bands at 12 k-points) on 16 vCPUs (Intel Xeon), summing to 4.7 min.", "r²SCAN+SOC single point with band energies, 5 runs (16 atoms, 48 k-points): from 19 s to 67 s (both of those: bands at 97 k-points) on 16 vCPUs (Intel Xeon), summing to 3.8 min.", "BoltzTraP2, band interpolation and Boltzmann transport, 3 runs (16 atoms, 8 bands): from 12 s (347 irreducible k-points) to 20 s (639 irreducible k-points) on 4 vCPUs (AMD EPYC), summing to 48 s.", "BoltzTraP2, band interpolation and search for valleys (16 atoms, 8 bands, 159 irreducible k-points): 3 s on 4 vCPUs (AMD EPYC).", "Together these used 2.7 vCPU-hours."]}}